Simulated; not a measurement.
{"formula": "MgF2", "space_group": "P4_2/mnm", "property": "infrared spectrum", "method": {"name": "r²SCAN, from the harmonic vibrations at Γ and the Born charges", "program": "dft", "known_error": "In our tests of r²SCAN on 200 measured infrared and Raman lines of 41 crystals, half of the frequencies were within 1.6% and nine in ten within 7%, soft ones worst, but no intensity was compared with a measurement."}, "notes": ["By symmetry, the optical modes are A1g + B1g + B2g + Eg, seen in Raman spectra alone; A2u + 3Eu, seen in infrared spectra alone; and A2g + 2B1u, seen in neither.", "The lines are at their harmonic, transverse frequencies. Stability away from Γ wasn't calculated. Intensities are areas, averaged over directions and for a mole of the formula as it's written. A relative one has the largest as 100, and is null where symmetry forbids the line. Brackets give the direction of the field that is absorbed. Only the main shares of the kinetic energy are given. A line with no motion named may still stretch bonds.", "The remaining notes are on the crystal's structure and ground state.", "The gap of a halide in r²SCAN is typically 25 to 35% too narrow, by our tests."], "caution": "Some of these results are doubtful; see the notes after them.", "values": {"infrared_active_lines": 4, "strongest_line_cm-1": 461, "its_intensity_km_per_mol": 326, "total_intensity_km_per_mol": 804, "highest_polar_longitudinal_frequency_cm-1": 623, "lines": [{"frequency_cm-1": 85, "symmetry": "B1g", "relative_intensity": null, "raman_active": true, "kinetic_energy": "F 100%"}, {"frequency_cm-1": 207, "symmetry": "B1u", "relative_intensity": null, "raman_active": false, "kinetic_energy": "Mg 55%, F 45%"}, {"frequency_cm-1": 246, "symmetry": "Eu (⊥ c)", "relative_intensity": 50, "raman_active": false, "kinetic_energy": "F 71%, Mg 29%"}, {"frequency_cm-1": 298, "symmetry": "Eg", "relative_intensity": null, "raman_active": true, "kinetic_energy": "F 100%"}, {"frequency_cm-1": 299, "symmetry": "A2g", "relative_intensity": null, "raman_active": false, "kinetic_energy": "F 100%"}, {"frequency_cm-1": 407, "symmetry": "A2u (∥ c)", "relative_intensity": 87, "raman_active": false, "kinetic_energy": "Mg 61%, F 39%", "motion": "stretches Mg–F"}, {"frequency_cm-1": 413, "symmetry": "A1g", "relative_intensity": null, "raman_active": true, "kinetic_energy": "F 100%", "motion": "stretches Mg–F"}, {"frequency_cm-1": 417, "symmetry": "Eu (⊥ c)", "relative_intensity": 11, "raman_active": false, "kinetic_energy": "Mg 98%"}, {"frequency_cm-1": 431, "symmetry": "B1u", "relative_intensity": null, "raman_active": false, "kinetic_energy": "F 55%, Mg 45%", "motion": "stretches Mg–F"}, {"frequency_cm-1": 461, "symmetry": "Eu (⊥ c)", "relative_intensity": 100, "raman_active": false, "kinetic_energy": "F 65%, Mg 35%", "motion": "stretches Mg–F"}, {"frequency_cm-1": 517, "symmetry": "B2g", "relative_intensity": null, "raman_active": true, "kinetic_energy": "F 100%", "motion": "stretches Mg–F"}]}, "structure": {"cell": {"a": 4.622, "c": 3.047}, "sites": [["Mg", "2a", 0, 0, 0], ["F", "4f", 0.3029, 0.3029, 0]], "relaxed_in": "r²SCAN", "starting_structure": "a measured one from the Crystallography Open Database"}, "measured": ["The measured highest Raman-active phonon that isn't an LO mode is 515 cm⁻¹, at room temperature, by Raman scattering, on a single crystal (Porto et al., Physical Review, 1967).", "A measured frequency includes anharmonicity, which a harmonic one leaves out, and a mode that the measurement doesn't see can lie higher."], "ground_state": {"method": "r²SCAN", "program": "dft", "energy_above_hull_meV_per_atom": 0, "magnetic_order": "none"}, "notes_on_the_results": {"notes": ["The second strongest line, at 407 cm⁻¹, is 87% as strong as the strongest, so a small error could make them change places.", "The Born charges, as means over directions and each element's atoms, are 2.01 for Mg and −1.00 for F."]}, "run_times": {"this_property": ["r²SCAN DFPT Γ-point phonons, permittivity and Born charges with their ground state (6 atoms, 128 k-points): 32 s on 4 vCPUs (Intel Xeon)."]}}